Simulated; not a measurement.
{"formula": "K2PtCl6", "space_group": "I4/m", "property": "effective masses", "method": {"name": "r²SCAN+rVV10 without spin–orbit coupling or phonons, as the bare bands' conductivity masses, averaged over each edge's carriers at 300 K", "program": "The DFT code and BoltzTraP2 26.3.1", "known_error": "We have no test on the edges of a gap that may lie between d levels, whose masses depend strongly on the functional."}, "notes": ["A carrier's mass is the harmonic mean over directions.", "The distance to the next band is the least at one k-point, among the states within 0.1 eV of the edge.", "Spin–orbit coupling on its heavy atoms can change the masses markedly.", "Coordinates of k are in the reciprocal axes of the conventional cell.", "The remaining notes are on the crystal's structure and ground state.", "In our tests on compounds of Rh, Ir, Pd, Pt or Au with oxygen or a halogen, the gap in r²SCAN+rVV10 was typically 30 to 50% narrower than HSE06's, which may itself be too wide.", "With spin–orbit coupling a gap in r²SCAN+rVV10 is usually too narrow, so it needn't be nearer the real one than the gap without."], "values": {"electron_mass_mₑ": 0.69, "electron_masses_by_direction_mₑ": {"in the ab plane": 0.69, "along c": 0.68}, "electron_density_of_states_mass_mₑ": 1.4, "effective_density_of_conduction_states_at_300_K_per_cm3": 4e+19, "conduction_bottom_at": "zone-boundary point k = (0.5, 0.5, 0)", "distance_to_the_next_conduction_band_eV": 0.9, "hole_mass_mₑ": 2.6, "hole_masses_by_direction_mₑ": {"in the ab plane": 2.2, "along c": 3.9}, "hole_density_of_states_mass_mₑ": 8.6, "effective_density_of_valence_states_at_300_K_per_cm3": 6.3e+20, "valence_top_at": "zone-boundary point k = (0.5, 0.5, 0.5)", "distance_to_the_next_valence_band_eV": 0.0}, "structure": {"cell": {"a": 6.814, "c": 9.717}, "sites": [["K", "4d", 0, 0.5, 0.25], ["Pt", "2a", 0, 0, 0], ["Cl", "4e", 0, 0, 0.2395], ["Cl", "8h", 0.2253, 0.2566, 0]], "relaxed_in": "r²SCAN+rVV10", "starting_structure": "a calculated one from the Open Quantum Materials Database"}, "ground_state": {"method": "r²SCAN+rVV10", "program": "dft", "energy_above_hull_meV_per_atom": 0, "magnetic_order": "none"}, "notes_on_the_results": {"notes": ["The valence band comes within 0.02 eV of its top at the zone-boundary point k = (0.5, 0.5, 0) too."]}, "run_times": {"this_property": ["r²SCAN+rVV10 single point with band energies (9 atoms, 4×4×4 k-mesh, bands at 36 k-points): 11 s on 4 vCPUs (Intel Xeon).", "r²SCAN+rVV10 single point with band energies, 4 runs (9 atoms, 4×4×4 k-mesh): from 8 s (bands at 320 k-points) to 23 s (bands at 259 k-points) on 16 vCPUs (Intel Xeon), summing to 54 s.", "BoltzTraP2, band interpolation and Boltzmann transport (9 atoms, 6 bands, 501 irreducible k-points): 8 s on 4 vCPUs (AMD EPYC).", "Together these used 16 vCPU-minutes."]}}